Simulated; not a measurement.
{"formula": "Ca2Rh3ZnAs4", "space_group": "P-4m2", "property": "optical response and colour of a metal", "method": {"name": "r²SCAN", "program": "dft", "known_error": "In our tests on 21 metals, its reflectance near 633 nm missed the measured one by 4 percentage points in the median, but by 19 to 28 in copper, TiN and AuAl₂, and in an earlier test by 38 in VN."}, "notes": ["The spectrum is that of independent particles, without local fields or spin–orbit coupling. The free electrons' damping isn't calculated, but taken as 0.1 eV. The transitions between bands are smeared by 0.1 eV, and their lifetimes, which would smooth peaks and dips, are left out.", "A reflectance is a flat surface's at normal incidence, and the colour is that of its mirror reflection in daylight. They and ε are means over polarisations. The film is free-standing and has that mean ε, and the sunlight is AM1.5G. The sphere is far smaller than the wavelength, and a value for a range is a mean over photon energy. The dip is the lowest clear local minimum from 390 to 750 nm, and its place is only rough.", "The lowest plasmon is taken as the first energy at which ε₁ rises through zero with an ε₂ under 2, or under 5 if that zero is sharp. The strongest peak of energy loss can lie far higher. Over 8 eV ε₁ often grazes zero, so the plasmon can be many eV wide, and another zero could have counted. Its energy hasn't been tested against measurement."], "structure": {"cell": {"a": 4.263, "c": 10.082}, "sites": [["Ca", "2g", 0, 0.5, 0.256], ["Rh", "1a", 0, 0, 0], ["Rh", "2g", 0, 0.5, 0.6175], ["Zn", "1b", 0.5, 0.5, 0], ["As", "1c", 0.5, 0.5, 0.5], ["As", "1d", 0, 0, 0.5], ["As", "2g", 0, 0.5, 0.8593]], "relaxed_in": "r²SCAN", "starting_structure": "a calculated one from the Alexandria database"}, "values": {"unscreened_plasma_energy_of_free_electrons_eV": 4.13, "least_unscreened_plasma_energy_over_polarisations_eV": 2.58, "polarisation_of_plasmon_and_onset": "across c", "lowest_plasmon_eV": 17.19, "interband_onset_eV": null, "reflectance_percent": {"450 nm": 31, "550 nm": 43, "633 nm": 53, "650 nm": 56}, "permittivity_at_633_nm": {"ε1": -4.3, "ε2": 9.0}, "dip_in_reflectance": {"wavelength_nm": 430, "reflectance_percent": 30}, "interband_ε2": {"0.5 eV": 65, "0.75 eV": 36, "1 eV": 25, "1.25 eV": 22, "1.5 eV": 17, "2 eV": 8.5, "3 eV": 6.9, "5 eV": 8.0}, "plasmonic_quality_−ε1/ε2_at_633_nm": 0.48, "colour_CIELAB": {"L*": 72, "a*": 1, "b*": 14, "C*": 14}, "sunlight_absorbed_by_an_opaque_piece_percent": 43, "daylight_through_a_10_nm_film_percent": 44, "width_of_hyperbolic_range_eV": 0.0, "absorption_of_a_small_sphere_in_water_um2_per_um3": {"400 to 700 nm": 26, "700 to 1350 nm": 6.9}, "mean_interband_ε2_from_800_to_2500_nm": 30}, "ground_state": {"method": "r²SCAN", "program": "dft", "energy_above_hull_meV_per_atom": 128, "magnetic_order": "none"}, "notes_on_the_results": {"notes": ["The free electrons' plasma energy is 4.13 eV (4.7 across c and 2.6 along c). The plasmon is given for light polarised across c, where the crystal conducts best. That polarisation's ε₁ first rises through zero at 2.57 eV, but with an ε₂ of 6.7 that is too damped to count as a plasmon. The lowest zero that is sharp, or has little loss, is the plasmon at 17.19 eV.", "Up to 8 eV, the mean ε₂ of the transitions between bands has local peaks of 8.7 at 4.0 eV and 8.4 at 7.0 eV. For light polarised across c, the ε₂ of the transitions between bands is already over 1 at 0.3 eV, the lowest energy that is looked at, so no onset is given. A clear window, in which it stays under 1 just above the plasmon, is looked for only where the plasmon lies under 5 eV.", "At 633 nm, depending on the polarisation, it reflects 51% across c and 56% along c, a contrast of 4 points by the unrounded values.", "Between 0.5 and 5 eV, a small sphere of it in water absorbs with its most prominent peak at 2.60 eV, where its cross-section for each volume is 31 μm² per μm³ and ε is 0.26 + 6.6i for the polarisation that absorbs most. By 5 eV that cross-section has risen further, to 45. The sphere's plasmon needs ε₁ near −3.5 and a small ε₂.", "From 5.28 eV to 6.21 eV, ε₁ is negative for one polarisation and positive for another, and that is the widest of several such stretches. But to count as hyperbolic it has to be larger in size than ε₂ in both, and no such range is 0.05 eV wide. Within that stretch it comes nearest at 5.68 eV, where ε is 1.5 + 8.6i across c and −0.99 + 6.5i along c."]}, "run_times": {"this_property": ["r²SCAN single point with independent-particle optics (10 atoms, 294 k-points, 147-point k-mesh for the optics, 153 bands, k·p interpolation between the k-points): 2.5 min on 4 vCPUs (Intel Xeon)."]}}